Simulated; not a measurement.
{"formula": "In6TeO12", "space_group": "R-3", "property": "point defect", "of": {"defect": "interstitial H"}, "method": {"name": "HSE06 supercell at one k-point, with the atoms held where r²SCAN left them after a search in PBEsol, and corrected for its size", "program": "VASP 6.6.1, with our DFT code for the band gap and the permittivities, and pydefect 0.10.1 for the correction", "known_error": "Hydrogen's levels were 0.09 eV from measured ones on average in eight semiconductors."}, "notes": ["Charges from +1 to −1 were calculated, in a supercell of 76 atoms whose images lie 9.5 Å apart. There, at one mean-value k-point, away from Γ, VASP relaxed twelve defect structures with PBEsol, and then, with r²SCAN, the best at each charge that the defect held. A relaxation stops, often at its first step in the second functional, once it is predicted to gain under 4 meV more in the first or 8 meV in the second, and that gain is counted. One that runs out of steps may have up to 50 meV left. The size correction (after Kumagai and Oba) uses a static permittivity of 14.0 to 15.0 by axis.", "Only its likeliest places were calculated, so a lower one may have been missed. Only the nearest neighbours are listed, so longer bonds may be left out.", "The remaining notes are on the crystal's structure and ground state.", "The gap of an oxide of Zn, Cd, In or tetravalent Sn in r²SCAN is often half the real one."], "caution": "Some of these results are doubtful; see the notes after them.", "structure": {"cell": {"a": 9.479, "c": 9.016}, "sites": [["In", "18f", 0.0361, 0.2507, 0.6447], ["Te", "3a", 0, 0, 0], ["O", "18f", 0.0221, 0.2207, 0.3962], ["O", "18f", 0.0272, 0.1839, 0.8842]], "relaxed_in": "r²SCAN", "starting_structure": "a calculated one from the Materials Project"}, "values": {"host_band_gap_eV": 2.87, "stable_charges": [1, 0], "transition_levels": [{"charges": "+1/0", "above_valence_band_eV": 2.86, "below_conduction_band_eV": 0.01, "kind": "shallow donor"}]}, "ground_state": {"method": "r²SCAN", "program": "our DFT code", "energy_above_hull_meV_per_atom": 4, "magnetic_order": "none"}, "notes_on_the_results": {"notes": ["VASP then ran HSE06 on two of the defect's structures and on the perfect cell, with the atoms held. Those are the states that were stable in r²SCAN or might become so, and the hybrid hasn't tested any other charge. The valence-band top is the perfect cell's highest level, moved by r²SCAN's step from its k-point to the true top, and the gap of 2.9 eV is HSE06's by our DFT code. These values leave out spin–orbit coupling, which hardly changes the ground state's gap.", "As the Fermi level rises through the gap, the defect's charge goes from +1 to 0. (+1/0) is shallow: no deeper state of its electron was found, and a hydrogen-like model with a calculated band mass of 0.22 free-electron masses binds it by roughly 0.014 eV. No negative state was found to be stable in the gap.", "Counting from the valence-band top, the study from r²SCAN's energies, in the same gap, has (+1/0) shallow, about 0.014 eV from the conduction-band bottom by a hydrogen-like model.", "At a charge of +1, it has 1 O at 0.99 Å.", "In HSE06 some of the charge is in a band at a charge of 0, so that state is left out.", "These further numbers aren't settled. A state at a charge of 0 isn't counted, since some of the charge is in a band. If it is counted, then by HSE06's own states, at +1 and 0, (+1/0) lies 0.74 eV inside the conduction band. The energy of so spread an electron depends on the cell. At its one k-point, the perfect crystal's lowest empty level lies 0.98 eV above the conduction-band bottom, and the electron gains up to 0.14 eV by exchange with itself.", "A shallow level's depth isn't the hybrid's own, since the model takes its mass and permittivity from the study in r²SCAN. HSE06 often makes so wide a gap too narrow, by a few tenths of an eV or, in the widest, by over 2 eV, so levels may lie further from one edge or both than is given, and one just inside the true gap may be missed."]}, "run_times": {"this_property": ["Our DFT code, HSE06 single point with band energies (19 atoms, 54 k-points, bands at 2 k-points): 71 s on 16 vCPUs (AMD EPYC).", "Our DFT code, r²SCAN single point with band energies (19 atoms, 100 k-points, bands at 4 k-points): 13 s on 4 vCPUs (AMD EPYC).", "Our DFT code, r²SCAN DFPT Γ-point phonons, permittivity and Born charges with their ground state (19 atoms, 81 k-points, further k-points of its own for the field's response): 58 s on 16 vCPUs (AMD EPYC).", "pydefect, finite-size charge corrections, 13 runs: 2 to 3 s each on 4 vCPUs (AMD EPYC), summing to 33 s.", "Its runs, timed or not, include those on the perfect crystal, and the semilocal search for the defect's structures."]}}